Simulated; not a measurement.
{"formula": "BaGe2P2", "space_group": "P4_2mc", "property": "surface energy and band edges", "of": {"face": "(0 0 1)", "terminations": ["Ba, with 2 Ge at 0.76 Å beneath it as cut", "Ba, with 2 Ge at 1.12 Å beneath it as cut"]}, "method": {"name": "r²SCAN on a slab, with HSE06 for the band edges that are marked so", "program": "dft", "known_error": "In our tests on ten faces, ionisation energies were on average 0.4 eV off in HSE06 and 0.8 in r²SCAN, and up to 1.1 and 1.7 too low (MgO), and seven faces' affinities 0.3 and 0.4 eV off on average, and up to 0.9 and 1.2; the surface energy is untested."}, "notes": ["The band edges are the crystal's own, and leave out the face's states in the gap, which either side may hold.", "The cut breaks 13.6 Ba–P (3.43 to 3.49 Å) and 3.4 Ge–Ge (2.47 Å) bonds per nm², for the two new faces together.", "The slab's two sides differ, so its energy and stress are their means, and any pair of numbers is in the order of the terminations.", "The slab is bare and stoichiometric. A learned potential (PET-OMat) chose its cut and starting positions, from which r²SCAN relaxed it, with its middle held. A reconstruction may have been missed."], "values": {"mean_surface_energy_J_per_m2": 0.71, "ionisation_energy_eV": [2.9, 2.52], "electron_affinity_eV": [2.03, 1.64], "ionisation_energy_hse06_eV": [3.09, 2.74], "electron_affinity_hse06_eV": [1.83, 1.49], "empty_surface_states_below_conduction_bottom_eV": 0.29, "mean_tensile_surface_stress_averaged_over_directions_N_per_m": -0.2, "outer_atoms_move_out_from_slab_middle_A": [{"Ba": -0.43}, {"Ba": -0.35}]}, "structure": {"cell": {"a": 7.66, "c": 8.54}, "sites": [["Ba", "2a", 0, 0, 0], ["Ba", "2c", 0, 0.5, 0.0287], ["Ge", "4e", 0.1666, 0.5, 0.6174], ["Ge", "4e", 0.3321, 0.5, 0.369], ["P", "8f", 0.2349, 0.2503, 0.7588]], "relaxed_in": "r²SCAN", "starting_structure": "a measured one from the Crystallography Open Database", "slab": {"atoms": 60, "thickness_A": 25.6, "surface_cell": {"a": 7.66, "b": 7.66, "gamma": 90.0}}}, "ground_state": {"method": "r²SCAN", "program": "dft", "energy_above_hull_meV_per_atom": 0, "magnetic_order": "none"}, "notes_on_the_results": {"notes": ["Another cut of this face gives 0.86 J/m², as the mean of its two sides.", "The remaining notes are on the crystal's structure and ground state.", "At its size, the gap in r²SCAN is typically 20 to 40% too narrow, by our tests, and can be under half the real one."]}, "run_times": {"this_property": ["The learned potential PET-OMat, first guess at the structure, which DFT may not use (20 atoms): 7 s on 4 vCPUs (Intel Xeon).", "The learned potential PET-OMat, screening and relaxations of candidate slabs, 3 runs (at most 128 atoms): from 75 s (1 face) to 6.1 min (13 faces) on 16 vCPUs (AMD EPYC), summing to 9.4 min.", "r²SCAN single point, 26 runs: from 19 s (40 atoms, 9 k-points, cell with vacuum) to 6.5 min (120 atoms, 32 k-points, cell with vacuum) on 16 vCPUs (AMD EPYC), summing to 53 min.", "r²SCAN single point, 5 runs: from 23 s (20 atoms, 4×4×4 k-mesh) to 3.2 min (40 atoms, 12 k-points, cell with vacuum) on 4 vCPUs, summing to 7.4 min.", "r²SCAN relaxation in a fixed cell, 2 runs (40 atoms, cell with vacuum): 96 s (9 k-points, 7 steps) and 2.1 min (6 k-points, 6 steps) on 4 vCPUs (Intel Xeon 6975P-C).", "r²SCAN relaxation in a fixed cell, 9 runs (cell with vacuum): from 60 s (60 atoms, 9 k-points, 7 steps) to 6.2 min (120 atoms, 15 k-points, 7 steps) on 16 vCPUs (AMD EPYC), summing to 27 min.", "r²SCAN single point with band energies, 4 runs (cell with vacuum): from 2.4 min (60 atoms, 12 k-points, bands at 14 k-points) to 6.7 min (120 atoms, 6 k-points, bands at 14 k-points) on 16 vCPUs, summing to 19 min.", "r²SCAN single point with band energies, 2 runs (20 atoms, bands at 1 k-point): 20 s (32 k-points) and 26 s (54 k-points) on 4 vCPUs (AMD EPYC).", "HSE06 single point with band energies (20 atoms, 32 k-points, bands at 2 k-points): 29 s on 32 vCPUs (AMD EPYC).", "HSE06 single point, 2 runs (40 atoms, cell with vacuum): 21 min (9 k-points) and 33 min (6 k-points) on 16 vCPUs (AMD EPYC).", "HSE06 single point, 2 runs (80 atoms, cell with vacuum): 72 min (3 k-points) and 1.9 h (6 k-points) on 32 vCPUs (Intel Xeon).", "Together these used 145 vCPU-hours.", "These runs were for 5 cuts of its faces together."]}}